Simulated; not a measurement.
{"formula": "Rb3Nb2AsSe11", "space_group": "Cc", "property": "an insulator's quasiparticle gap, as photoemission measures it", "method": {"name": "G₀W₀, starting from the crystal as relaxed in r²SCAN+rVV10", "program": "dft", "settings": {"start": "r²SCAN"}, "as_run": ["G₀W₀ from r²SCAN, by the DFT code, on the structure that r²SCAN+rVV10 relaxed in the DFT code, with the screening's full dependence on frequency and without spin–orbit coupling or phonons."], "by_quantity": ["band gap, least direct gap: G₀W₀ from r²SCAN"], "in_general": "One step of many-body perturbation theory corrects a starting functional's band edges for screened exchange and correlation. Excitons, phonons and spin–orbit coupling, which usually lower absorption edges, are left out. Started from r²SCAN it averaged 0.1 eV above 24 simple solids' measured gaps, and started from HSE06 0.3, scattering by 0.2. From r²SCAN, shallow filled d levels left gaps too narrow, by 1.4 eV in CuCl and 0.5 in ZnO, probably partly because our basis is incomplete. The DFT code calculates the quasiparticle levels. Our own scripts extrapolate them in plane waves and k-points, interpolate the corrections onto the crystal's denser bands, and for heavy atoms may estimate spin–orbit coupling from its effect in r²SCAN."}, "notes": ["G₀W₀ from r²SCAN, by the DFT code, on the structure that r²SCAN+rVV10 relaxed in the DFT code, with the screening's full dependence on frequency and without spin–orbit coupling or phonons."], "structure": {"cell": {"a": 15.099, "b": 13.216, "c": 10.045, "beta": 99.97}, "sites": [["Rb", "4a", 0, 0.0676, 0], ["Rb", "4a", 0.1114, 0.4211, 0.7562], ["Rb", "4a", 0.2482, 0.0783, 0.6703], ["Nb", "4a", 0.1993, 0.2283, 0.2735], ["Nb", "4a", 0.3822, 0.2957, 0.0871], ["As", "4a", 0.4641, 0.1577, 0.8219], ["Se", "4a", 0.0334, 0.168, 0.6738], ["Se", "4a", 0.0882, 0.3101, 0.0775], ["Se", "4a", 0.1176, 0.343, 0.4311], ["Se", "4a", 0.1298, 0.0792, 0.3315], ["Se", "4a", 0.2028, 0.2056, 0.0145], ["Se", "4a", 0.296, 0.4635, 0.0263], ["Se", "4a", 0.3052, 0.4059, 0.2493], ["Se", "4a", 0.3307, 0.2514, 0.4792], ["Se", "4a", 0.3679, 0.1613, 0.2927], ["Se", "4a", 0.3948, 0.3198, 0.8294], ["Se", "4a", 0.3943, 0.1, 0.0102]], "relaxed_in": "r²SCAN+rVV10", "starting_structure": "a measured one from the Crystallography Open Database"}, "values": {"band_gap_by_G₀W₀_from_r²SCAN_in_eV": 2.31, "least_direct_gap_by_G₀W₀_from_r²SCAN_in_eV": 2.36, "excess_of_the_least_direct_gap_over_the_band_gap_by_G₀W₀_from_r²SCAN_in_eV": 0.06}, "notes_on_the_results": {"notes": ["Band gap by G₀W₀: 2.31 eV, indirect, from Γ to the zone-boundary point k = (1, 0, −0.5). The least direct gap is 2.36 eV, at a point near k = (0.67, 0, 0.42). Other k-points, in another valley or along a flat band, lie so near an edge in energy that whether the gap is direct is too close to tell. Taken at face value, the valence band is about as high at a point near k = (0.29, 0.03, 0.32) as at Γ, and the conduction band is 0.05 eV higher at a point near k = (0.29, 0.49, −0.43) than at the zone-boundary point k = (1, 0, −0.5). Here k is in the reciprocal axes of the conventional cell.", "In r²SCAN without rVV10, G₀W₀'s two edge states lie 1.45 eV apart. With bare exact exchange in place of r²SCAN's exchange and correlation they would lie 7.3 eV apart, so screening takes back 5.0 eV. The quasiparticles' weights Z are 0.74 at the top and 0.76 at the bottom.", "Convergence: 8 k-points, with the screening and the empty bands cut off at 100 eV, give an unconverged 2.28 eV. Extrapolating the mesh, from 2 and 8 points, changes that by 0.00 eV. Extrapolating the basis, by runs with harder PAW files and cutoffs of up to 260 eV on a coarser mesh, and by a remainder that is fitted to higher cutoffs in small cells, changes it by +0.02 eV. The numerical error is about ±0.06 eV, mostly from the basis.", "Spin–orbit coupling narrows r²SCAN's gap by 0.02 eV."], "on_the_method": {"caveats": ["The numerical error is about ±0.06 eV, mostly from the basis."], "uncertainty_of_the_calculation": {"band gap": "0.06 eV"}}}, "run_times": {"this_calculation": ["G₀W₀@r²SCAN quasiparticle energies with their ground state, 3 runs (34 atoms): from 36 s (1 k-point, 2,656 bands, 105 eV screening cutoff) to 50 s (1 k-point, 2,485 bands, 100 eV screening cutoff) on 16 vCPUs (AMD EPYC), summing to 2.2 min.", "G₀W₀@r²SCAN quasiparticle energies with their ground state, 3 runs (34 atoms): from 78 s (1 k-point, 4,994 bands, 165 eV screening cutoff) to 5.0 min (1 k-point, 9,641 bands, 260 eV screening cutoff) on 60 vCPUs (AMD EPYC), summing to 9.1 min.", "r²SCAN single point (34 atoms, 12 k-points): 32 s on 4 vCPUs (AMD EPYC).", "r²SCAN single point (34 atoms, 45 k-points): 43 s on 16 vCPUs (AMD EPYC).", "r²SCAN single point with band energies, 4 runs (34 atoms, 12 k-points): from 21 s (bands at 4 k-points) to 2.5 min (bands at 47 k-points) on 16 vCPUs, summing to 6.6 min.", "r²SCAN+SOC single point with band energies (34 atoms, 12 k-points, with a search for the band edges over many further k-points): 90 s on 16 vCPUs (AMD EPYC).", "Together these used 12 vCPU-hours."]}}